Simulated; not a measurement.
{"formula": "SrRuB", "space_group": "P4/nmm", "property": "Bader charges", "method": {"name": "r²SCAN+rVV10, with Bader's analysis of the density", "program": "our DFT code", "known_error": "In our tests on over 100 crystals, our DFT code's and VASP's mean charges of an element differed by 0.01 e in the median, and by about 0.3 e at most, in perchlorates, where our DFT code's match a calculation with all the electrons."}, "notes": ["A Bader charge is not an oxidation state: in a salt it's usually smaller, and in an alloy it also counts how the atoms share the space.", "Our own script averages the atoms' charges, and gives any maximum of the density on a bond between two like atoms of a non-metal or metalloid to those atoms.", "Electrons between the atoms, as in an electride, count as an atom's unless the density has a maximum there."], "values": {"mean_charges_e": {"Sr": 1.07, "Ru": -0.48, "B": -0.39}, "mean_basin_volumes_Å3": {"Sr": 31.8, "Ru": 19.6, "B": 13.3}, "electrons_outside_the_atoms_per_formula_unit": 0.2}, "structure": {"origin_choice": 2, "cell": {"a": 4.028, "c": 8.702}, "sites": [["Sr", "2c", 0.25, 0.25, 0.2819], ["Ru", "2a", 0.75, 0.25, 0], ["B", "2c", 0.25, 0.25, 0.9313]], "relaxed_in": "r²SCAN+rVV10", "starting_structure": "a calculated one, made by putting other elements into a structure from the Materials Project or the Crystallography Open Database and relaxing it with the learned potential PET-OMat"}, "ground_state": {"method": "r²SCAN+rVV10", "program": "our DFT code", "energy_above_hull_meV_per_atom": 4, "magnetic_order": "none"}, "notes_on_the_results": {"notes": ["The density has maxima away from the nuclei, whose 0.20 electrons per formula unit belong to no atom.", "The basins leave out 8% of the cell, where the density is under 0.001 electrons per bohr³ or belongs to no atom."]}, "run_times": {"this_property": ["Our DFT code, r²SCAN+rVV10 single point with Bader charges (6 atoms, 576 k-points): 16 s on 4 vCPUs (AMD EPYC)."]}}